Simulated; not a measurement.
{"formula": "Sc2MnSnC", "space_group": "P4/mmm", "property": "Bader charges", "method": {"name": "r²SCAN, with Bader's analysis of the density", "program": "our DFT code", "known_error": "In our tests on over 100 crystals, our DFT code's and VASP's mean charges of an element differed by 0.01 e in the median, and by about 0.3 e at most, in perchlorates, where our DFT code's match a calculation with all the electrons."}, "notes": ["A Bader charge is not an oxidation state: in a salt it's usually smaller, and in an alloy it also counts how the atoms share the space.", "Our own script averages the atoms' charges, and gives any maximum of the density on a bond between two like atoms of a non-metal or metalloid to those atoms.", "Electrons between the atoms, as in an electride, count as an atom's unless the density has a maximum there.", "The values leave out spin–orbit coupling.", "The remaining notes are on the crystal's structure and ground state.", "r²SCAN can give a metal moments that are too large, or that the real one lacks, and can choose the wrong order."], "caution": "The crystal's structure or ground state is in some doubt; see the notes after the results.", "structure": {"cell": {"a": 4.568, "c": 4.097}, "sites": [["Sc", "2e", 0, 0.5, 0.5], ["Mn", "1a", 0, 0, 0], ["Sn", "1c", 0.5, 0.5, 0], ["C", "1b", 0, 0, 0.5]], "relaxed_in": "r²SCAN", "starting_structure": "a calculated one from the Alexandria database"}, "values": {"mean_charges_e": {"Sc": 1.58, "Mn": 0.61, "Sn": -1.67, "C": -2.1}, "mean_basin_volumes_Å3": {"Sc": 11.0, "Mn": 14.4, "Sn": 33.7, "C": 15.3}}, "ground_state": {"method": "r²SCAN", "program": "our DFT code", "energy_above_hull_meV_per_atom": 0, "magnetic_order": "antiferromagnetic"}, "notes_on_the_results": {"notes": ["The remaining notes are on the crystal's structure and ground state.", "In its magnetic order, a distortion strains the crystal by up to 0.3%, which is averaged out in the structure that is given."]}, "run_times": {"this_property": ["Our DFT code, r²SCAN single point with Bader charges (10 atoms, 512 k-points, spin-polarised): 29 s on 16 vCPUs (AMD EPYC)."]}}